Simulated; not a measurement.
{"formula": "HgCd5O6", "space_group": "C2/m", "property": "lattice thermal conductivity", "of": {"temperature_K": 300}, "method": {"name": "the phonons' Boltzmann equation with three-phonon, four-phonon and isotope scattering but none by electrons, and wave-like tunnelling between branches, on forces from r²SCAN", "program": "The DFT code, phono3py 4.13 and FourPhonon 1.3, with our own scripts for the force constants", "known_error": "In our test of r²SCAN near 300 K on 7 crystals with such strongly damped phonons, it was typically a factor of 1.4 from the measured value, and mostly too low. None of those was a metal or a magnet, or held hydrogen."}, "notes": ["Hg and Cd are ordered here on sites with like surroundings, over which a real sample may mix them at random. The conductivity is the ordered model's. Scattering by disorder is left out, so the disordered alloy's may be several times lower, above all where it mixes unlike masses.", "The conductivity is a mean over directions, for the perfect lattice as it is at 0 K, whether or not that survives to this temperature.", "The force constants were fitted to the forces in 118 randomly displaced supercells, without the long-range forces of Born charges, which need a gap.", "In r²SCAN the crystal has no gap, or one of under 0.1 eV. Heat that electrons carry, which is most of a good metal's, is left out, and so is their scattering of phonons. In our test, InAs, InSb and black phosphorus, whose calculated gaps are under 0.1 eV, came within 13% of their measured conductivities. Cu, TiC and θ-TaN came within 15% of the lattice's part in published calculations that have that scattering, but W was 4 times as high. Al was about 2 to 3.5 times as high as published even without it. TiN, HfN, TaC and NbC, which were checked for their high values, were 4 to 9 times as high as published lattice parts.", "The strongest bonds set the cubic forces' share, which says little of a loosely held atom.", "The carriers' medians are weighted by the heat that each mode carries, and that of the free path needn't be the product of the other two. These medians follow whichever modes still carry the heat, so more scattering can raise them.", "Branches are counted from the lowest at each wavevector.", "The phonons' mesh has 810 wavevectors, and a listed mode's share of the heat is that of all its equivalent wavevectors together. The modes nearest Γ also stand for the longer waves that the mesh misses, so their shares, and those of the lowest frequencies, depend on the mesh.", "Tunnelling between branches is in the conductivity, and is left out of the shares of the heat and of the medians.", "The grains' walls are taken to scatter every phonon. The values by axis within one grain have the bulk crystal's tunnelling.", "This cell is nearly made up of copies of a smaller one, whose branches it folds together, so tunnelling's share isn't settled. In our test, on structures that a learned potential relaxed and with its forces, practically pure MgO, Si and AlN in cells of 16 to 64 atoms got 11 to 25% less conductivity than in their own cells, and up to 22% of it counted as tunnelling, against under 1%.", "An element's sites are numbered in the order in which the structure lists them.", "The heat capacity and the diffusivity too are the vibrations' alone.", "The supercells' electrons are smeared by 0.2 eV, which weakens any anomaly that comes from the Fermi surface.", "Wavevectors q are in the reciprocal axes of the conventional cell. After ≡ comes the shortest equivalent one.", "The values leave out spin–orbit coupling."], "caution": "Some of these results are doubtful; see the notes after them.", "values": {"conductivity_W_per_m_K": 4.0, "conductivity_by_axis_W_per_m_K": {"a": 4.1, "b": 3.9, "c": 4.0}, "isotopically_pure_conductivity_W_per_m_K": 4.1, "conductivity_in_100_nm_grains_W_per_m_K": 2.9, "conductivity_by_axis_within_one_100_nm_grain_W_per_m_K": {"a": 3.0, "b": 2.8, "c": 2.9}, "frequency_below_which_heat_is_carried_in_100_nm_grains_cm-1": {"50%": 62, "90%": 253}, "percent_of_heat_by_the_lowest_three_branches_in_100_nm_grains": 59, "lattice_thermal_diffusivity_mm2_per_s": 1.4, "isochoric_heat_capacity_MJ_per_m3_K": 2.81, "heat_carriers": {"median_free_path_nm": 26, "median_speed_km_per_s": 2.2, "median_lifetime_ps": 9.7, "percent_of_heat_capacity_that_carries_half_the_heat": 0.77}, "frequency_below_which_heat_is_carried_cm-1": {"50%": 46, "90%": 206}, "percent_of_heat_by_frequency_cm-1": {"0 to 50": 54, "50 to 100": 22, "100 to 150": 10, "150 to 200": 3, "200 to 250": 3, "250 to 300": 4, "over 300": 3}, "percent_of_heat_by_branch": {"1": 15, "2": 40, "3": 17, "4": 1, "5": 1, "6": 1, "7 to 36": 25}, "modes_that_carry_the_most_heat": [{"branch": 2, "at": "q = (0, 1/5, 0)", "equivalent_wavevectors": 2, "frequency_cm-1": 15, "speed_km_per_s": 2.2, "lifetime_ps": 260, "percent_of_heat": 4.5}, {"branch": 2, "at": "q = (1/9, 0, −1/9)", "equivalent_wavevectors": 2, "frequency_cm-1": 18, "speed_km_per_s": 2.2, "lifetime_ps": 180, "percent_of_heat": 3.1}, {"branch": 2, "at": "q = (1/9, 1/5, 0)", "equivalent_wavevectors": 4, "frequency_cm-1": 21, "speed_km_per_s": 2.2, "lifetime_ps": 100, "percent_of_heat": 3.0}, {"branch": 3, "at": "q = (0, 0, 1/9)", "equivalent_wavevectors": 2, "frequency_cm-1": 33, "speed_km_per_s": 4.7, "lifetime_ps": 36, "percent_of_heat": 2.7}, {"branch": 3, "at": "q = (1/9, 0, 0)", "equivalent_wavevectors": 2, "frequency_cm-1": 32, "speed_km_per_s": 4.6, "lifetime_ps": 34, "percent_of_heat": 2.4}, {"branch": 2, "at": "q = (0, 1/5, 1/9)", "equivalent_wavevectors": 4, "frequency_cm-1": 21, "speed_km_per_s": 2.2, "lifetime_ps": 82, "percent_of_heat": 2.4}, {"branch": 1, "at": "q = (1/9, 0, −1/9)", "equivalent_wavevectors": 2, "frequency_cm-1": 17, "speed_km_per_s": 2.2, "lifetime_ps": 130, "percent_of_heat": 2.2}, {"branch": 2, "at": "q = (1/9, 1/5, 1/9)", "equivalent_wavevectors": 4, "frequency_cm-1": 29, "speed_km_per_s": 2.2, "lifetime_ps": 70, "percent_of_heat": 1.6}], "heat_capacity_weighted_anharmonic_linewidth_percent_of_frequency": 7.7, "cubic_forces_at_classical_thermal_displacements_percent_of_harmonic": 23, "four_phonon_percent_of_heat_carrying_phonons_scattering": 11, "tunnelling_percent_of_conductivity": null}, "structure": {"cell": {"a": 5.806, "b": 10.029, "c": 5.804, "beta": 109.77}, "sites": [["Hg", "2a", 0, 0, 0], ["Cd", "2d", 0, 0.5, 0.5], ["Cd", "4g", 0, 0.3333, 0], ["Cd", "4h", 0, 0.1654, 0.5], ["O", "4i", 0.2579, 0, 0.7418], ["O", "8j", 0.2459, 0.3292, 0.7474]], "relaxed_in": "r²SCAN", "starting_structure": "a calculated one from the Alexandria database"}, "ground_state": {"method": "r²SCAN", "program": "dft", "energy_above_hull_meV_per_atom": 39, "magnetic_order": "none"}, "notes_on_the_results": {"notes": ["The conductivity would be 11% higher without four-phonon scattering, and 1% higher in the relaxation-time approximation.", "Our own correction for the longest sound waves, which phono3py's mesh samples poorly, gives 11% of the conductivity.", "Tunnelling isn't calculated again for the mean values without four-phonon scattering, with one isotope of each element and in grains, but is held at 0.66 W/(m K).", "By the fitted force constants, the lowest optical mode at Γ is 84 cm⁻¹, with 63% of its kinetic energy on Hg and 33% on Cd (23% on Cd2); and the lowest mode of the waves that double the cell, at the zone-boundary point q = (1, 0, 0) ≡ (0, 1, 0), is 53 cm⁻¹, with 74% of its kinetic energy on Cd (40% on Cd3 and 34% on Cd2) and 26% on O (25% on O2).", "At 300 K its phonons are strongly damped. Heat then also shifts their frequencies, which is left out, and can change the value by a third or more.", "A separate calculation of its harmonic spectrum, by frozen waves, found no imaginary mode at its own wavevectors.", "The remaining notes are on the crystal's structure and ground state.", "The ground state's bands, in r²SCAN, touch or overlap only slightly, and that functional can close a real gap."]}, "run_times": {"this_property": ["Drawing of randomly displaced supercells: 1 s on 4 vCPUs (AMD EPYC).", "r²SCAN single point, 122 runs: from 18 s (36 atoms, 45 k-points) to 1.8 min (60 atoms, 72 k-points) on 16 vCPUs, summing to 90 min.", "phono3py and FourPhonon, phonon Boltzmann transport with three-phonon scattering and randomly sampled four-phonon processes, after a fit of force constants to given forces (12 atoms, 810 three-phonon q-points): 7.3 min on 16 vCPUs (AMD EPYC).", "Together these used 26 vCPU-hours."]}}